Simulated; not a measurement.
{"formula": "Sc4Co3Cu", "space_group": "P4/mmm", "property": "magnetocrystalline anisotropy and orbital moments", "method": {"name": "r²SCAN with spin–orbit coupling, in the projected form, by second variation, summed by tetrahedra", "program": "dft", "known_error": "On 20 ferromagnetic metals in our tests, given their measured structures and orders, it had the measured easy direction for 16 and the anisotropy constant within a factor of two for 10, but another order can reverse its sign. r²SCAN has no unique form for spins that can tilt. On 60 random magnets with small cells, in the DFT code but with smearing, older PAW data and coarser k-meshes, the spin–orbit part in its multicollinear form, which we trust less, differed from the projected form's by a median of 21%, and had the other sign for 6. In the projected form, second variation came within 10% of self-consistent runs for 56 of the 58 of those that had both."}, "notes": ["The anisotropy is for 0 K, and includes the dipolar energy. We haven't tested the orbital moments against measurements.", "An element's sites are numbered as they come in the structure.", "The remaining notes are on the crystal's structure and ground state.", "r²SCAN can give a metal moments that are too large, or that the real one lacks, and can choose the wrong order."], "structure": {"cell": {"a": 3.174, "c": 12.649}, "sites": [["Sc", "2g", 0, 0, 0.1226], ["Sc", "2g", 0, 0, 0.3669], ["Co", "1c", 0.5, 0.5, 0], ["Co", "2h", 0.5, 0.5, 0.2501], ["Cu", "1d", 0.5, 0.5, 0.5]], "relaxed_in": "r²SCAN", "starting_structure": "a calculated one from the Alexandria database"}, "values": {"anisotropy_constant_MJ_per_m3": -0.031, "anisotropy_energy_meV_per_magnetic_atom": -0.0082, "easy_plane_at_right_angles_to": "c", "direction_is_clear_of_the_k_point_error": true, "spin_magnetisation_T": 0.11, "orbital_moments_μB": {"spins along c": {"Sc1": -0.009, "Sc2": -0.004, "Co1": 0.042, "Co2": 0.044}, "spins along a": {"Sc1": -0.009, "Sc2": -0.005, "Co1": 0.042, "Co2": 0.045}}}, "ground_state": {"method": "r²SCAN", "program": "dft", "energy_above_hull_meV_per_atom": 0, "magnetic_order": "ferromagnetic"}, "notes_on_the_results": {"notes": ["Spin–orbit coupling is added to the collinear state by second variation. In r²SCAN the spin moments within atomic spheres are Sc1 −0.36, Sc2 −0.21, Co1 1.22, Co2 1.27 μB. The magnetic atoms are taken to be those of Co1 and Co2.", "The spins lie in the plane at right angles to c. Along c they cost 0.0082 meV per magnetic atom more, so K = −0.0310 MJ/m³, to within about 0.0040 from the k-points and how they are summed.", "In meV per magnetic atom, the energy along a less that along c is made of −0.0091 from spin–orbit coupling in second variation with smearing, +0.0021 from removing the smearing and −0.0012 from the dipolar fields between the atoms (without a sample's shape). Half the change in each element's spin–orbit energy is Sc −0.0005, Co −0.0135, Cu +0.0050. That splits what two elements cause together equally between them, and would add up to the first part if second order were exact.", "Orbital moments are means over a site's atoms, projected on orthogonalised (Löwdin) atomic orbitals, in second variation, and positive where parallel to the atom's spin.", "The anisotropy field 2|K|/M would be 0.69 T, but no field, magnetic hardness or energy product is given as a value where μ₀M is under 0.2 T.", "The dipolar part is summed over the spin density of the run without spin–orbit coupling. It leaves out each atom's field on itself, taking an atom to be all the points that lie nearest to it. With touching spheres as the atoms, it would be −0.0007 meV per magnetic atom, in place of −0.0012.", "In its projected form, r²SCAN sees the spin density only along the direction that is being tested, so a tilt of the spins away from that direction has no exchange field.", "The finest k-mesh has 2,304 points. The directions' energies are summed on it by tetrahedra, which have no smearing but converge more slowly with the k-mesh. The density, the spin and orbital moments and the elements' shares have a Gaussian smearing of 0.1 eV. The PAW data and the cutoff, of 561 eV, are the defaults of the DFT code."]}, "run_times": {"this_property": ["r²SCAN single point (8 atoms, 288 k-points, spin-polarised): 21 s on 4 vCPUs (Intel Xeon).", "NumPy and SciPy, dipolar sum over the spin density: 5 s on 4 vCPUs (Intel Xeon).", "r²SCAN single point with force-theorem magnetic anisotropy, continued from the converged state (8 atoms, 288 k-points, 2,304-point k-mesh for the non-self-consistent bands, spin-polarised): 2.5 min on 4 vCPUs (Intel Xeon).", "Together these used 12 vCPU-minutes."]}}